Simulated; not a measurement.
{"material": "Fm-3m Ni(100) on Pnma SrRuO₃(010)", "family": "joints between two conductors", "design": {"substrate": "SrRuO3", "film": "Ni", "fit": 1}, "method": "One abrupt interface between two stoichiometric slabs in vacuum, at 0 K, with the film strained to the substrate. Indices are on the axes of each space group's standard setting. Each crystal was relaxed beforehand in r²SCAN+rVV10 in VASP. The learned potential PET-MAD ranked its faces and endings, and with D3 chose the arrangement, and but for magnetic metals and some other magnets set the film's thinning and inner displacements and each slab's far face, which DFT holds as they are. r²SCAN+rVV10 in our DFT code (PAW, 480 eV, dipole correction) relaxed up to 6 Å on each side of the interface, and the same atoms of each slab alone, for up to three pairs of endings. The values are those of the pair with the highest work of separation less the cost of its two cuts, which is the potential's less what the bare slabs gain in DFT.", "check_against_measurements": {"summary": "The works were compared with published values for 30 pairs. The 6 pairs of solid elements, whose values rest on estimated surface energies, were 0.27 J/m² off (root mean square), but the 24 of a metal on a carbide, nitride or boride, mostly measured as liquid drops and then raised by 28% (the median by which the solid metals' calculated surface energies exceed their liquids' measured surface tensions), were 1.3 J/m² too high on average, and their differences hardly beat predicting none (1.15 against 1.26 J/m²). The work functions of 41 faces, nearly all of elements, were 0.31 eV off, and 0.11 eV too low on average. Works between other compounds, and the distance, are unchecked. About a fifth of the library was added after this comparison: most of its magnets, ordered alloys and semimetals, every crystal of over 24 atoms, and those with Pr, Nd or a noble gas.", "properties": {"work of separation": {"bar": "missed, with an error in a change of 1.18 J/m², against a bar of 0.45 and 1.44 for predicting no change", "least_change_taken_as_resolved": "1.45 J/m²"}, "contact potential": {"bar": "missed, with an error in a change of 0.41 eV, against a bar of 0.30 and 0.82 for predicting no change", "least_change_taken_as_resolved": "0.45 eV"}}}, "warnings": ["Nothing tests how far the two crystals would react in time, or whether this interface could be grown. Other faces, endings or oxygen contents can give very different values."], "substrate": {"formula": "SrRuO3", "space_group": "Pnma", "lattice_lengths_A": [5.531, 7.848, 5.568], "face": "(010)", "cells_in_the_ending": 1, "outer_planes_before_relaxing": "Ru₂O₂, O₂ at 0.5 Å, Sr₂O₂ at 2.2 Å", "on_the_relaxed_bare_face": "each element's outermost atom lies at a depth of 0.0 Å for O, 0.3 Å for Ru and 2.1 Å for Sr", "bare_work_function_eV": 4.78}, "film": {"formula": "Ni", "space_group": "Fm-3m", "lattice_lengths_A": [3.469, 3.469, 3.469], "face": "(100)", "cells_in_the_ending": 1, "outer_planes_before_relaxing": "Ni, Ni at 1.7 Å", "note": "The lattice lengths are the unstrained crystal's, and the bare levels the strained film's.", "bare_work_function_eV": 5.04}, "fit": "5 cells of Ni(100) on 1 of SrRuO₃(010), with [031] along [100], in 30.8 Å² and 65 atoms; the film is strained by +1.5% and +0.9% in the plane and −1.3% along its normal", "values": {"work_of_separation_J_per_m2": 3.42, "shortest_distance_across_A": 1.88, "contact_potential_eV": 0.26}, "standard_errors": {}, "definitions": {"work_of_separation_J_per_m2": "The energy to part the interface into two relaxed slabs, with the film still strained.", "shortest_distance_across_A": "The shortest distance between an atom of the substrate and one of the film.", "contact_potential_eV": "The film's work function less the substrate's, on the bare faces that join."}, "search": ["the learned potential PET-MAD, with D3's dispersion, relaxed 32 placings of 2 pairs of endings, and has a work of separation of 3.18 J/m² for this one", "SrRuO₃ ends, before relaxing and in one cell of its face, in Ru₂O₂, O₂ at 0.5 Å, Sr₂O₂ at 2.2 Å", "in the search, ferromagnetic SrRuO₃ kept its bulk's structure throughout", "in the search, ferromagnetic Ni kept its bulk's structure throughout"], "other_endings": [], "bonding": "shortest distance across 1.88 Å (Ni–O, the film's atom first); contacts within 1.17 times their covalent radii and 0.7 Å of both atoms' shortest: Ni–O 13.0 per nm² at 1.88–1.95 Å, Ni–Ru 9.7 per nm² at 2.26–2.61 Å", "structure": {"cell_A": [[5.532, 0.0, 0.0], [0.0, 5.568, 0.0], [0.0, 0.0, 35.84]], "symbols": "Sr Sr O O O O Ru Ru O O Sr Sr O O O O Ru Ru O O Sr Sr O O O O Ru Ru O O Ni Ni Ni Ni Ni Ni Ni Ni Ni Ni Ni Ni Ni Ni Ni Ni Ni Ni Ni Ni Ni Ni Ni Ni Ni Ni Ni Ni Ni Ni Ni Ni Ni Ni Ni", "substrate_atoms": 30, "positions_from_the_learned_potential_A": [[5.41, 2.77, 6.85], [2.64, 0.02, 6.85], [2.79, 3.09, 6.85], [0.02, 5.26, 6.85], [3.99, 1.23, 8.59], [1.22, 1.55, 8.59], [0.0, 0.0, 8.81], [2.77, 2.78, 8.81], [1.54, 4.34, 9.04], [4.31, 4.01, 9.04], [0.12, 2.8, 10.77], [2.89, 5.55, 10.77], [2.75, 2.48, 10.77], [5.51, 0.31, 10.77], [4.31, 4.01, 12.51], [1.54, 4.34, 12.51], [2.77, 2.78, 12.74], [0.0, 0.0, 12.74], [1.22, 1.55, 12.96], [3.99, 1.23, 12.96], [5.41, 2.77, 14.7], [2.64, 0.02, 14.7], [2.79, 3.09, 14.7], [0.02, 5.26, 14.7], [3.99, 1.23, 16.43], [1.22, 1.55, 16.43], [0.0, 0.0, 16.66], [2.77, 2.78, 16.66], [1.54, 4.34, 16.89], [4.31, 4.01, 16.89], [1.41, 4.78, 28.99], [0.86, 3.11, 27.28], [1.41, 4.78, 25.57], [0.86, 3.11, 23.85], [1.41, 4.78, 22.14], [0.86, 3.11, 20.43], [1.41, 4.78, 18.72], [2.52, 2.55, 28.99], [1.97, 0.88, 27.28], [2.52, 2.55, 25.57], [1.97, 0.88, 23.85], [2.52, 2.55, 22.14], [1.97, 0.88, 20.43], [2.52, 2.55, 18.72], [4.73, 3.67, 28.99], [4.18, 2.0, 27.28], [4.73, 3.67, 25.57], [4.18, 2.0, 23.85], [4.73, 3.67, 22.14], [4.18, 2.0, 20.43], [4.73, 3.67, 18.72], [0.31, 1.44, 28.99], [5.29, 5.34, 27.28], [0.31, 1.44, 25.57], [5.29, 5.34, 23.85], [0.31, 1.44, 22.14], [5.29, 5.34, 20.43], [0.31, 1.44, 18.72], [3.63, 0.32, 28.99], [3.07, 4.22, 27.28], [3.63, 0.32, 25.57], [3.07, 4.22, 23.85], [3.63, 0.32, 22.14], [3.07, 4.22, 20.43], [3.63, 0.32, 18.72]], "relaxed_positions_A": [[5.41, 2.77, 6.85], [2.64, 0.02, 6.85], [2.79, 3.09, 6.85], [0.02, 5.26, 6.85], [3.99, 1.23, 8.59], [1.22, 1.55, 8.59], [0.0, 0.0, 8.81], [2.77, 2.78, 8.81], [1.54, 4.34, 9.04], [4.31, 4.01, 9.04], [0.12, 2.8, 10.77], [2.89, 5.55, 10.77], [2.75, 2.48, 10.77], [5.51, 0.31, 10.77], [4.3, 3.99, 12.52], [1.53, 4.33, 12.51], [2.74, 2.75, 12.73], [-0.02, -0.01, 12.72], [1.2, 1.53, 12.94], [3.96, 1.2, 12.96], [5.39, 2.74, 14.68], [2.61, -0.06, 14.68], [2.73, 2.97, 14.68], [-0.02, 5.27, 14.69], [3.7, 0.95, 16.69], [0.93, 1.63, 16.7], [-0.1, -0.11, 16.75], [2.66, 2.69, 16.75], [1.63, 4.42, 16.81], [4.39, 3.72, 16.8], [1.47, 4.85, 28.96], [0.92, 3.18, 27.25], [1.47, 4.85, 25.54], [0.92, 3.18, 23.83], [1.46, 4.85, 22.12], [0.86, 3.19, 20.43], [1.51, 4.79, 18.66], [2.58, 2.62, 28.96], [2.02, 0.95, 27.25], [2.58, 2.62, 25.54], [2.02, 0.95, 23.83], [2.58, 2.62, 22.1], [2.03, 0.9, 20.42], [2.59, 2.64, 19.0], [4.79, 3.73, 28.96], [4.24, 2.06, 27.25], [4.79, 3.73, 25.54], [4.24, 2.06, 23.83], [4.79, 3.74, 22.12], [4.3, 2.05, 20.42], [4.73, 3.74, 18.65], [0.36, 1.51, 28.96], [5.34, 5.4, 27.25], [0.36, 1.51, 25.54], [5.34, 5.4, 23.83], [0.37, 1.5, 22.12], [5.35, 5.42, 20.35], [0.48, 1.56, 18.59], [3.68, 0.39, 28.96], [3.13, 4.29, 27.25], [3.68, 0.39, 25.54], [3.13, 4.29, 23.83], [3.69, 0.4, 22.13], [3.15, 4.36, 20.43], [3.68, 0.51, 18.58]], "largest_force_eV_per_A": 0.059}, "run_times": ["structure search with the learned potential PET-MAD and D3 (65 atoms): 101 s on 16 vCPUs (Intel Xeon).", "r²SCAN+rVV10 relaxation of a slab in our DFT code, 3 runs (30 to 65 atoms): 76 to 739 s each on 16 vCPUs (AMD EPYC).", "r²SCAN+rVV10 single point of a slab in our DFT code, 3 runs (30 to 65 atoms): 34 to 398 s each on 16 vCPUs (AMD EPYC, Intel Xeon)."]}